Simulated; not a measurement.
{"formula": "Nb6InSb", "space_group": "Pm-3", "property": "magnetic moments under pressure", "method": {"name": "r²SCAN, from cells of slightly less and more volume with the shape and atoms relaxed, at 0 K", "program": "dft", "known_error": "In our tests of r²SCAN on three strongly magnetic metals, the net moment's fall with pressure was within 12% of the measured one in two of them, but three times too small in YFe₂, and in 29 crystals whose d ln m/d ln V was 1 or more, another meta-GGA found no magnetic order in half, and typically differed by a factor of two in the rest."}, "notes": ["The values leave out spin–orbit coupling."], "caution": "The crystal's structure or ground state is in some doubt; see the notes after the results.", "structure": {"cell": {"a": 5.297}, "sites": [["Nb", "6f", 0.254, 0, 0.5], ["In", "1a", 0, 0, 0], ["Sb", "1b", 0.5, 0.5, 0.5]], "relaxed_in": "r²SCAN", "starting_structure": "a calculated one, made by putting other elements into a structure from the Materials Project or the Crystallography Open Database and relaxing it with the learned potential PET-OMat"}, "values": {"log_moment_slope_with_log_volume": 3.5, "hydrostatic_bulk_modulus_GPa": 170}, "ground_state": {"method": "r²SCAN", "program": "dft", "energy_above_hull_meV_per_atom": 21, "magnetic_order": "ferromagnetic", "kind_of_order_is_decided_in_this_method": false}, "notes_on_the_results": {"notes": ["With 2% less and more volume (steps of 0.02 in ln V), and the shape and atoms relaxed, in the same magnetic order, the pressure changes by +3.54 and −3.26 GPa, which is a bulk modulus of 170 GPa.", "The integral of the spin density's size, which is 0.07 μB per atom, changes by −8.37% when squeezed and by +5.61% when stretched, so d ln m/d ln V is 3.50. The net moment changes by −0.049 and +0.033 μB per formula unit.", "The remaining notes are on the crystal's structure and ground state.", "The magnetic order is undecided, since the lowest states are too close to rank with confidence. DFT often gives a metal weak moments that the real one lacks, so this one's may not be real."]}, "run_times": {"this_property": ["r²SCAN relaxation in a fixed cell, 3 runs (8 atoms, 686 k-points, spin-polarised, 3 steps): 14 to 16 s each on 16 vCPUs (AMD EPYC), summing to 45 s."]}}